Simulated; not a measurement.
{"formula": "Li3TbAs2", "space_group": "P-3m1", "property": "orbital make-up of the electronic states", "method": {"name": "r²SCAN, with Löwdin's projections of the states", "program": "our DFT code", "known_error": "In our tests on 61 crystals, our DFT code and VASP agreed within 0.05 eV on a centre and 1 point on a share nine times in ten, but another choice of orbitals often changes a share by 10 to 60% of itself, and typically moves a centre by 0.1 eV, or by 0.3 for an early metal's d and 0.7 for a metal's p."}, "notes": ["Our DFT code projects the states on free atoms' orbitals, made orthogonal by Löwdin's method, and our own script averages over energy, so counts and shares are approximate.", "A shell's centre is the mean energy of the middle 80% of its filled states, over all its element's atoms, and its marks are the means around their 10% and 90% points. Its count includes its share of the bonds, so a formally empty shell has one too.", "Energies are from the valence-band top, and states are counted down to −17 eV. A shell may have gaps between its marks, so its centre is a mean and needn't be a level. Weight in a distant band can pull a mark far out, and the centre too.", "The shares of the highest filled and the lowest empty state are means over any states that are degenerate with them. Those within 0.3 eV can differ, since a flatter band nearby can outweigh that state.", "The rest of the states lies in shells that aren't named, such as most elements' outer s, or in no orbital, as between the atoms. Most metals' empty p shells aren't projected on, so their neighbours' counts and shares take in part of that weight.", "The d shell of Tb is wide enough to take in part of the neighbours' states, so its weight in the filled states can be too high.", "The remaining notes are on the crystal's structure and ground state.", "Tb is calculated as trivalent, with its 4f electrons held in the core, so their moment and levels are left out. Its PAW file is pslibrary's, regenerated with an added f projector that was set by agreement with VASP."], "caution": "The crystal's structure or ground state is in some doubt; see the notes after the results.", "values": {"filled_shells": {"Tb 5d": {"electrons_per_atom": 2.0, "centre_eV": null, "lower_mark_eV": null, "upper_mark_eV": -1.4}, "As 4s": {"electrons_per_atom": 1.6, "centre_eV": -10.51, "lower_mark_eV": -10.9, "upper_mark_eV": -9.5}, "As 4p": {"electrons_per_atom": 4.5, "centre_eV": -2.44, "lower_mark_eV": -3.8, "upper_mark_eV": -1.2}}, "shares_within_0.3_eV_of_the_valence_band_top_percent": {"As 4p": 93, "Tb 5d": 3, "the rest": 3}, "shares_within_0.3_eV_of_the_conduction_band_bottom_percent": {"Tb 5d": 76, "As 4p": 9, "the rest": 14}, "shares_of_the_highest_filled_state_percent": {"As 4p": 97, "the rest": 3}, "shares_of_the_lowest_empty_state_percent": {"Tb 5d": 82, "As 4p": 4, "the rest": 14}}, "structure": {"cell": {"a": 4.225, "c": 6.792}, "sites": [["Li", "1a", 0, 0, 0], ["Li", "2d", "1/3", "2/3", 0.1463], ["Tb", "1b", 0, 0, 0.5], ["As", "2d", "1/3", "2/3", 0.7516]], "relaxed_in": "r²SCAN", "starting_structure": "a calculated one, made by putting other elements into a structure from the Materials Project or the Crystallography Open Database and relaxing it with the learned potential PET-OMat"}, "ground_state": {"method": "r²SCAN", "program": "our DFT code", "energy_above_hull_meV_per_atom": 0, "magnetic_order_without_4f_moments": "none"}, "notes_on_the_results": {"notes": ["Part of Tb 5d lies far down, among the s bands, which pull its lower mark down to −9.0 eV, and can pull its centre too, which comes out at −2.99 eV, so neither is given as a value.", "The remaining notes are on the crystal's structure and ground state.", "In r²SCAN, a gap as narrow as this crystal's is often half the real one, or less."]}, "run_times": {"this_property": ["Our DFT code, r²SCAN single point with density of states (6 atoms, 320 k-points, 1,800-point k-mesh for the density of states): 18 s on 4 vCPUs (Intel Xeon)."]}}